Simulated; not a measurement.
{"formula": "CoP4O12", "space_group": "P-1", "property": "electric field gradients and quadrupole couplings", "method": {"name": "r²SCAN+U (U = 2.3 eV on Co)", "program": "dft", "known_error": "In our tests on 74 crystals, none a known magnet or with a U, 83 quadrupole couplings lay typically 10% from the measured ones, but small ones can be far off, and in four salts with nearly degenerate d orbitals Fe's Mössbauer splittings were mostly 1.6 to 3 times too large."}, "notes": ["The gradients are for atoms at rest. Vzz is the tensor's principal value of largest size. A coupling is the size of eQVzz/h, for the isotope's tabulated quadrupole moment Q (Stone, IAEA, INDC(NDS)-0833, 2021). A site's number counts its element's sites in the structure's order.", "The gradients are those of the magnetic state, whose order, uneven filling of the orbitals or slight distortion can give a site a gradient or an asymmetry that the structure's symmetry forbids. Where it makes a site's atoms differ, the largest is given. An NQR line leaves out the hyperfine field of that order, which would split it.", "The remaining notes are on the crystal's structure and ground state.", "In our tests on oxides, the gap in r²SCAN with a U missed measured ones by 0.5 eV on average, and was about as often too wide as too narrow.", "r²SCAN+U can choose the wrong magnetic order, or give one to a crystal that really has none.", "With a U, an order of the d orbitals can distort a crystal far more than it really does."], "caution": "The crystal's structure or ground state is in some doubt; see the notes after the results.", "values": {"sites": {"Co1": {"Vzz_1e21_V_per_m2": 22.1, "asymmetry": 0.24, "Vzz_axis": "at 31° to its shortest bond (to O)", "isotope": "59Co", "quadrupole_coupling_size_MHz": 224, "highest_NQR_line_MHz": 47.8}, "Co2": {"Vzz_1e21_V_per_m2": 18.4, "asymmetry": 0.08, "Vzz_axis": "at 17° to its shortest bond (to O)", "isotope": "59Co", "quadrupole_coupling_size_MHz": 187, "highest_NQR_line_MHz": 40.0}, "P1": {"Vzz_1e21_V_per_m2": -7.41, "asymmetry": 0.4}, "P2": {"Vzz_1e21_V_per_m2": -6.83, "asymmetry": 0.43}, "P3": {"Vzz_1e21_V_per_m2": -5.88, "asymmetry": 0.37}, "P4": {"Vzz_1e21_V_per_m2": -6.99, "asymmetry": 0.44}, "O1": {"Vzz_1e21_V_per_m2": 9.7, "asymmetry": 0.41, "isotope": "17O", "quadrupole_coupling_size_MHz": 6.01, "highest_NQR_line_MHz": 1.75}, "O2": {"Vzz_1e21_V_per_m2": 8.7, "asymmetry": 0.22, "isotope": "17O", "quadrupole_coupling_size_MHz": 5.38, "highest_NQR_line_MHz": 1.6}, "O3": {"Vzz_1e21_V_per_m2": 14.7, "asymmetry": 0.2, "isotope": "17O", "quadrupole_coupling_size_MHz": 9.1, "highest_NQR_line_MHz": 2.71}, "O4": {"Vzz_1e21_V_per_m2": 9.19, "asymmetry": 0.23, "isotope": "17O", "quadrupole_coupling_size_MHz": 5.69, "highest_NQR_line_MHz": 1.69}, "O5": {"Vzz_1e21_V_per_m2": 9.32, "asymmetry": 0.26, "isotope": "17O", "quadrupole_coupling_size_MHz": 5.77, "highest_NQR_line_MHz": 1.71}, "O6": {"Vzz_1e21_V_per_m2": -10.7, "asymmetry": 0.57, "isotope": "17O", "quadrupole_coupling_size_MHz": 6.65, "highest_NQR_line_MHz": 1.89}, "O7": {"Vzz_1e21_V_per_m2": 9.2, "asymmetry": 0.2, "isotope": "17O", "quadrupole_coupling_size_MHz": 5.7, "highest_NQR_line_MHz": 1.7}, "O8": {"Vzz_1e21_V_per_m2": 9.35, "asymmetry": 0.45, "isotope": "17O", "quadrupole_coupling_size_MHz": 5.79, "highest_NQR_line_MHz": 1.67}, "O9": {"Vzz_1e21_V_per_m2": 12.7, "asymmetry": 0.63, "isotope": "17O", "quadrupole_coupling_size_MHz": 7.86, "highest_NQR_line_MHz": 2.21}, "O10": {"Vzz_1e21_V_per_m2": 13.7, "asymmetry": 0.4, "isotope": "17O", "quadrupole_coupling_size_MHz": 8.48, "highest_NQR_line_MHz": 2.47}, "O11": {"Vzz_1e21_V_per_m2": 14.0, "asymmetry": 0.41, "isotope": "17O", "quadrupole_coupling_size_MHz": 8.68, "highest_NQR_line_MHz": 2.53}, "O12": {"Vzz_1e21_V_per_m2": -11.7, "asymmetry": 0.79, "isotope": "17O", "quadrupole_coupling_size_MHz": 7.23, "highest_NQR_line_MHz": 1.98}}}, "structure": {"cell": {"a": 4.948, "b": 9.394, "c": 10.382, "alpha": 72.81, "beta": 86.44, "gamma": 83.53}, "sites": [["Co", "1a", 0, 0, 0], ["Co", "1g", 0, 0.5, 0.5], ["P", "2i", 0.1523, 0.262, 0.103], ["P", "2i", 0.2658, 0.6217, 0.7189], ["P", "2i", 0.4662, 0.7246, 0.4505], ["P", "2i", 0.4782, 0.9747, 0.1993], ["O", "2i", 0.0625, 0.2011, 0.9961], ["O", "2i", 0.0917, 0.5223, 0.6799], ["O", "2i", 0.1048, 0.7229, 0.8004], ["O", "2i", 0.2215, 0.024, 0.8258], ["O", "2i", 0.2316, 0.3149, 0.537], ["O", "2i", 0.288, 0.4031, 0.0503], ["O", "2i", 0.3098, 0.6186, 0.4107], ["O", "2i", 0.3257, 0.9166, 0.1094], ["O", "2i", 0.3407, 0.7545, 0.5863], ["O", "2i", 0.3474, 0.137, 0.2036], ["O", "2i", 0.4176, 0.8898, 0.354], ["O", "2i", 0.4772, 0.46, 0.213]], "relaxed_in": "r²SCAN+U (U = 2.3 eV on Co)", "starting_structure": "a calculated one from the Alexandria database"}, "ground_state": {"method": "r²SCAN+U", "program": "dft", "energy_above_hull_meV_per_atom": 84, "magnetic_order": "ferrimagnetic", "kind_of_order_is_decided_in_this_method": false}, "notes_on_the_results": {"notes": ["By Löwdin's projections, Co1's d orbitals hold 6.75 electrons, and dxy + dx²−y² − (dxz + dyz)/2 − dz² is +0.76, with z along the axis of Vzz; Co2's d orbitals hold 6.75 electrons, and dxy + dx²−y² − (dxz + dyz)/2 − dz² is +0.73, with z along the axis of Vzz. These counts move charge from anions to cations, so they compare only between sites with like neighbours, and to about 0.03 electron. A positive imbalance makes Vzz more positive, but uneven p orbitals, which aren't counted, often outweigh it.", "The remaining notes are on the crystal's structure and ground state.", "The crystal's relaxation moved far from the starting structure.", "The crystal's relaxation began in space group C2/m with 34 atoms in the primitive cell, and didn't keep that symmetry.", "The magnetic order is undecided, since the order that was lowest in rougher runs has no final run on this structure.", "The pattern of the opposed spins is in doubt, since the order that was lowest in rougher runs seems to lack a change of structure by which the ground state gained.", "The electrons with a U may settle in several states, and this is the lowest that a search found in this cell."]}, "run_times": {"this_property": ["r²SCAN+U single point with electric field gradients (34 atoms, 96 k-points, spin-polarised): 2.1 min on 16 vCPUs (AMD EPYC).", "r²SCAN+U single point (34 atoms, 96 k-points, spin-polarised): 2.4 min on 16 vCPUs (AMD EPYC).", "Together these used 73 vCPU-minutes."]}}